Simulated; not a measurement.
{"formula": "Cr2Co21B6", "space_group": "Fm-3m", "property": "plasma frequency and Fermi velocity", "method": {"name": "r²SCAN", "program": "The DFT code and BoltzTraP2 26.3.1", "known_error": "In our tests on 28 metals, its plasma frequencies missed the measured ones by 13% in the median and were mostly too high, most of all in the magnets Fe and FeSn, at 1.7 and 2.6 times the measured."}, "notes": ["BoltzTraP2 interpolated the bands from 455 irreducible k-points. The sums over the Fermi surface are at 300 K, without spin–orbit coupling. The plasma frequency is Drude's, unscreened. All electrons are taken to have one mean free path λ, which isn't calculated. Correlations that make electrons heavier are left out.", "These are the figures of the magnetic order that is given, and can change much with that order.", "The remaining notes are on the crystal's structure and ground state.", "r²SCAN puts the magnetic metals Cr, Fe and Co too low in energy beside many of their compounds, so one that has been made can seem unstable, most of all where that element is among its competing phases.", "r²SCAN can give a metal moments that are too large, or that the real one lacks, and can choose the wrong order."], "structure": {"cell": {"a": 10.391}, "sites": [["Cr", "8c", 0.25, 0.25, 0.25], ["Co", "4a", 0, 0, 0], ["Co", "32f", 0.3811, 0.3811, 0.3811], ["Co", "48h", 0, 0.1705, 0.1705], ["B", "24e", 0.2758, 0, 0]], "relaxed_in": "r²SCAN", "starting_structure": "a calculated one from the Materials Project"}, "values": {"plasma_frequency_eV": 3.21, "rms_fermi_velocity_1e5_m_per_s": 1.98, "resistivity_times_mean_free_path_1e-16_ohm_m2": 13.1, "spin_polarisation_of_current_percent": 63}, "ground_state": {"method": "r²SCAN", "program": "dft", "energy_above_hull_meV_per_atom": 60, "magnetic_order": "ferrimagnetic"}, "notes_on_the_results": {"notes": ["The mean plasma frequency is 2.90 eV for the majority spin and 1.39 eV for the minority spin, which add in squares. In these sums the two spins have 0.20 and 0.78 states per eV and atom, with root-mean-square velocities of 3.97 and 0.96 × 10⁵ m/s. With one relaxation time, the current's spin polarisation is 63%, in favour of the majority spin."]}, "run_times": {"this_property": ["r²SCAN single point with band energies, 16 runs (29 atoms, 7×7×7 k-mesh, spin-polarised): from 31 s (bands at 20 k-points) to 2.0 min (bands at 152 k-points) on 16 vCPUs (AMD EPYC), summing to 20 min.", "BoltzTraP2, band interpolation and Boltzmann transport, 5 runs (29 atoms): from 14 s (32 bands, 20 irreducible k-points) to 22 s (34 bands, 455 irreducible k-points) on 4 vCPUs (AMD EPYC), summing to 80 s.", "Together these used 5.3 vCPU-hours."]}}